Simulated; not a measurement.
{"formula": "Li2Ni3TeO8", "space_group": "C2/m", "property": "Bader charges", "method": {"name": "r²SCAN+U (U = 2.4 eV on Ni), with Bader's analysis of the density", "program": "our DFT code", "known_error": "In our tests on over 100 crystals, our DFT code's and VASP's mean charges of an element differed by 0.01 e in the median, and by about 0.3 e at most, in perchlorates, where our DFT code's match a calculation with all the electrons."}, "notes": ["Sites are numbered by element in the order of the structure's list, and are given only where an element's atoms differ by 0.05 e or more.", "A Bader charge is not an oxidation state: in a salt it's usually smaller, and in an alloy it also counts how the atoms share the space.", "Our own script averages the atoms' charges, and gives any maximum of the density on a bond between two like atoms of a non-metal or metalloid to those atoms.", "The values leave out spin–orbit coupling.", "The remaining notes are on the crystal's structure and ground state.", "In our tests on oxides of divalent Mn or Ni, the gap in r²SCAN with a U was mostly too narrow, by up to 1.8 eV.", "r²SCAN+U can choose the wrong magnetic order, or give one to a crystal that really has none."], "structure": {"cell": {"a": 10.145, "b": 5.816, "c": 6.013, "beta": 125.47}, "sites": [["Li", "4i", 0.3717, 0, 0.5952], ["Ni", "2a", 0, 0, 0], ["Ni", "4e", 0.25, 0.25, 0], ["Te", "2c", 0, 0, 0.5], ["O", "4i", 0.2327, 0, 0.7295], ["O", "4i", 0.241, 0, 0.1863], ["O", "8j", 0.0135, 0.2296, 0.7474]], "relaxed_in": "r²SCAN+U (U = 2.4 eV on Ni)", "starting_structure": "a calculated one from the Materials Project"}, "values": {"mean_charges_e": {"Li": 0.91, "Ni": 1.41, "Te": 3.37, "O": -1.18}, "charges_of_unlike_sites_e": {"Ni1": 1.33, "Ni2": 1.45, "O1": -1.23, "O2": -1.06, "O3": -1.21}, "mean_basin_volumes_Å3": {"Li": 3.2, "Ni": 8.1, "Te": 8.5, "O": 13.2}}, "ground_state": {"method": "r²SCAN+U", "program": "our DFT code", "energy_above_hull_meV_per_atom": 2, "magnetic_order": "antiferromagnetic"}, "run_times": {"this_property": ["Our DFT code, r²SCAN+U single point with Bader charges (28 atoms, 147 k-points, spin-polarised): 1.9 min on 16 vCPUs (Intel Xeon)."]}}